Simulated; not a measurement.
{"formula": "La2Fe9Al", "space_group": "Cmmm", "property": "relaxed structure and formation energy", "method": {"name": "r²SCAN", "program": "dft", "known_error": "On magnetic metals in our tests, it missed measured formation enthalpies by 0.08 eV per atom and volumes by 2% on average. Its competing phases and elements may have used any of our builds. Put on one zero, their energies agreed within 0.13 meV per atom in nine of ten, but about one magnetic run in fifty ended in another state."}, "notes": ["A learned potential took the relaxation's first steps, and DFT finished it. No distortion of lower symmetry was looked for, except any that an order of spins or orbitals brings, so the crystal may be unstable against one.", "The hull is built from a list of measured and predicted phases of these elements, in the same method. Most of those were relaxed by a learned potential and then loosely by DFT, which in a few left the potential's cell as it was.", "In our tests the cohesive energies of 22 transition metals missed by 0.4 eV per atom on average, and a compound carries its elements' errors in proportion.", "The states at the Fermi level are averaged over about 0.1 eV.", "A label such as Fe1 counts that element's sites, in the structure's order.", "The formation energy is relative to double hcp La, ferromagnetic bcc Fe and fcc Al.", "Our list of phases has no other structure of this formula, so none was compared.", "r²SCAN puts the magnetic metals Cr, Fe and Co too low in energy beside many of their compounds, so one that has been made can seem unstable, most of all where that element is among its competing phases. In our tests, the formation energies of CoSb, Co₂P, Zr₂Co, HfCo₂, FeGe, FeSi and Cr₃Si lay about 0.1 to 0.2 eV per atom above measured ones, but those of Pt's alloys with Cr or Fe (CrPt₃, FePt, FePt₃ and Fe₃Pt) lay about as far below.", "r²SCAN can give a metal moments that are too large, or that the real one lacks, and can choose the wrong order."], "structure": {"cell": {"a": 5.184, "b": 9.181, "c": 8.042}, "sites": [["La", "4k", 0, 0, 0.2387], ["Fe", "2b", 0.5, 0, 0], ["Fe", "4e", 0.25, 0.25, 0], ["Fe", "4f", 0.25, 0.25, 0.5], ["Fe", "8n", 0, 0.3284, 0.247], ["Al", "2c", 0.5, 0, 0.5]], "relaxed_in": "r²SCAN", "before_relaxation": {"source": "a guess, made by putting other elements into another crystal's structure, and relaxing or resizing it with learned potentials", "space_group": "Cmmm", "cell": {"a": 5.196, "b": 9.192, "c": 8.051}, "sites": [["La", "4k", 0, 0, 0.2436], ["Fe", "2b", 0.5, 0, 0], ["Fe", "4e", 0.25, 0.25, 0], ["Fe", "4f", 0.25, 0.25, 0.5], ["Fe", "8n", 0, 0.327, 0.2475], ["Al", "2c", 0.5, 0, 0.5]]}}, "values": {"formation_energy_eV_per_atom": 0.053, "energy_above_hull_meV_per_atom": 135, "cohesive_energy_eV_per_atom": 4.4, "band_gap_eV": 0.0, "states_at_fermi_level_per_eV_per_atom": 0.87, "unenhanced_sommerfeld_coefficient_mJ_per_K2_per_mol_of_atoms": 2.05, "density_g_per_cm3": 7.01, "volume_Å3_per_atom": 15.95, "magnetic_order": "ferromagnetic", "kind_of_order_is_decided_in_this_method": true, "net_moment_μB_per_formula_unit": 20.86, "dimensions_of_bonding": 3, "is_polar": false, "nearest_neighbours_Å": {"Fe–Fe": 2.48, "Fe–Al": 2.57, "La–Fe": 3.02}, "neighbours": {"La": "16 Fe at 3.02 to 3.37 Å, 2 Al at 3.34 Å and 1 La at 3.84 Å", "Fe1": "8 Fe (4 at 2.54 and 4 at 2.64 Å) and 4 La at 3.23 Å [icosahedron]", "Fe2": "8 Fe (4 at 2.48, 2 at 2.59 and 2 at 2.64 Å) and 4 La at 3.26 Å [icosahedron]", "Fe3": "6 Fe (4 at 2.52 and 2 at 2.59 Å), 2 Al at 2.64 Å and 4 La at 3.37 Å [icosahedron]", "Fe4": "8 Fe (5 at 2.48 to 2.54 and 3 at 2.96 to 3.15 Å), 1 Al at 2.57 Å and 3 La (1 at 3.02 and 2 at 3.03 Å)", "Al": "8 Fe (4 at 2.57 and 4 at 2.64 Å) and 4 La at 3.34 Å [icosahedron]"}, "lowest_mixture_of_other_formulas": [{"formula": "Fe", "share_of_atoms": 0.75}, {"formula": "La3Al", "space_group": "P6_3/mmc", "share_of_atoms": 0.167, "formation_energy_eV_per_atom": -0.259, "structure_is_from": "the Materials Project"}, {"formula": "LaAl", "space_group": "Cmcm", "share_of_atoms": 0.083, "formation_energy_eV_per_atom": -0.466, "structure_is_from": "the Materials Project"}], "energy_above_that_mixture_meV_per_atom": 135}, "notes_on_the_results": {"notes": ["The relaxed crystal is itself among the listed phases, one built by analogy with a form of La₂Ni₉Al."]}, "run_times": {"relaxation_and_ground_state": ["The learned potential PET-OMat, first guess at the structure, which DFT may not use (12 atoms): 7 s on 4 vCPUs (AMD EPYC).", "r²SCAN single point, 2 runs (12 atoms, spin-polarised): 50 s (48 k-points) and 57 s (180 k-points, light settings) on 4 vCPUs.", "r²SCAN relaxation, 4 runs (spin-polarised): from 17 s (12 atoms, 240 k-points, 6 steps) to 73 s (24 atoms, 108 k-points, 8 steps) on 16 vCPUs, summing to 3.2 min.", "r²SCAN single point, 11 runs (12 atoms, light settings): from 12 s (180 k-points) to 44 s (180 k-points, spin-polarised) on 4 vCPUs, summing to 4.8 min.", "r²SCAN single point, 14 runs (spin-polarised): from 14 s (24 atoms, 90 k-points, light settings) to 46 s (24 atoms, 224 k-points) on 16 vCPUs, summing to 6.1 min.", "r²SCAN single point with band energies (12 atoms, 480 k-points, bands at 193 k-points, spin-polarised): 46 s on 16 vCPUs (Intel Xeon).", "Together these used 3.1 vCPU-hours."]}}